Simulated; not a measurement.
{"material": "amorphous B₆₂N₂₉C₉ at 3.236 g/cm³", "family": "covalent amorphous films", "design": {"base": "B", "second": "N", "second_percent": 29, "third": "C", "third_percent": 9, "fourth": null, "fourth_percent": 0, "packing": 102}, "nominal_atomic_percent": {"B": 62.0, "C": 9.0, "N": 29.0}, "method": "Learned potentials (NEPs) cooled 6 melts of about 100 atoms (starting temperature 4600 to 4900 K) at 10 to 43 K/ps, at the design's density. Of several coolings of each, the amorphous one of lowest energy was annealed by the learned potential PET-MAD. The amorphous ones were 6 from NEP89. r²SCAN+rVV10 then relaxed each glass's atoms at 0 K. Springs hindered gas molecules from forming while it was hot, and where there is Si they also hinder any O from bonding to C or H. The density is an input. So fast a quench leaves far more dangling bonds than a real film has, and the composition may really crystallise or unmix. VASP then calculated the cells in r²SCAN+rVV10 at one k-point, without spin. A cell counts as relaxed if no force is over 0.15 eV/Å. A learned potential proposes how the ions follow a strain or a field, and directions in which it slides are pinned. That can leave one cell's modulus a fifth too high. The moduli are Voigt's averages, an upper bound. Neighbours are counted within 0.4 Å of the sum of their covalent radii but not across four-membered rings, and their means are over the atoms other than hydrogen. The mean bond length averages each kind of bond's median, and leaves out bonds to hydrogen. The formation energy is from the elements' crystals and molecules, whose runs had their own cutoff and k-meshes, with no correction. The electrons' responses are plain r²SCAN's. The spectrum is of independent electrons on a finer mesh, with the empty bands raised by HSE06's shift. The index is at 633 nm, from ε∞ in a finite field, with that spectrum's dispersion. A defect's absorption can pull a cell's index below √ε∞.", "check_against_measurements": {"summary": "Against measurements on deposited films, at their measured densities, this method's mean error, and its root-mean-square error in a change, were: Young's modulus 15% high and 31% (9 cases, and 4 with no value); index 31% high and 76% (10 cases, and 7 with no value); dielectric constant κ 4% low and 23% (13 cases, and 1 with no value). Over amorphous materials of all sorts, they were 1% high and 2% for 50 bond lengths, and 1% high and 13% for 53 coordination numbers. The index did no better than predicting no change. No formation energy or thermal conductivity was compared.", "properties": {"Young's modulus": {"bar": "missed, with an error in a change of 31%, against a bar of 22% and 143% for predicting no change", "least_change_taken_as_resolved": "37%"}, "dielectric constant κ": {"bar": "missed, with an error in a change of 23%, against a bar of 15% and 40% for predicting no change", "least_change_taken_as_resolved": "27%"}, "mean bond length": {"bar": "missed, with an error in a change of 2.7% among films, against a bar of 2% and 22% for predicting no change", "least_change_taken_as_resolved": "4%"}, "mean coordination number": {"bar": "missed, with an error in a change of 13% (15% among films), against a bar of 10% and 69% for predicting no change", "least_change_taken_as_resolved": "17%"}}, "failed": {"refractive index": "an error in a change of 76%, against a bar of 3.5% and 18% for predicting no change"}}, "density_g_per_cm3": {"mean": 3.236, "standard_error": 0.0, "cells": 6}, "youngs_modulus_gpa": {"mean": 668.056, "standard_error": 7.954, "cells": 5}, "refractive_index": {"mean": 2.749, "standard_error": 0.005, "cells": 2}, "mean_coordination": {"mean": 4.507, "standard_error": 0.022, "cells": 6}, "mean_bond_length_angstrom": {"mean": 1.619, "standard_error": 0.006, "cells": 6}, "formation_energy_ev_per_atom": {"mean": -0.314, "standard_error": 0.015, "cells": 6}, "pressure_gpa": {"mean": 28.203, "standard_error": 1.574, "cells": 6}, "reuss_lower_bound_on_youngs_modulus_gpa": 655.662, "neighbours": {"B": {"B": {"number": 2.306, "median_distance_angstrom": 1.78}, "C": {"number": 0.602, "median_distance_angstrom": 1.585}, "N": {"number": 1.849, "median_distance_angstrom": 1.532}}, "C": {"B": {"number": 4.148, "median_distance_angstrom": 1.585}, "C": {"number": 0.222, "median_distance_angstrom": 1.493}, "N": {"number": 0.093, "median_distance_angstrom": 1.49}}, "N": {"B": {"number": 3.954, "median_distance_angstrom": 1.532}, "C": {"number": 0.029, "median_distance_angstrom": 1.49}}}, "notes_on_the_results": {"remarks": ["Cell 1 gave no response to a field. The electrons didn't reach self-consistency.", "Cell 2 gave no ions' response. The learned potential, which proposes the ions' moves, kept sliding into other minima.", "Cell 2 gave no elastic constants. The learned potential, which proposes the ions' moves, kept sliding into other minima.", "Cell 4 gave no response to a field. Its ε∞ was very uneven or far too large, as a level in the gap can make it, and is left out.", "HSE06's highest filled and lowest empty levels at Γ, which may be a defect's, lie 1.01, 1.40, 1.07, 0.95 eV apart in the cells. It puts the six levels on each side of the gap 0.71 eV further apart, on average, than r²SCAN does.", "The cells' own indices are 2.748, 2.759.", "These cells' mean spectrum absorbs at the index's wavelength (α is about 60,000 cm⁻¹), so that figure is the real part."]}, "run_times": ["melt and quenches on learned NEPs in LAMMPS, and an anneal on PET-MAD-S 1.6, 6 runs (99 to 101 atoms): 3,441 to 6,813 s each on 4 vCPUs (AMD EPYC, Intel Xeon).", "r²SCAN+rVV10 relaxation in VASP, 6 runs (99 to 101 atoms): 311 to 692 s each on 16 vCPUs (AMD EPYC, Intel Xeon).", "r²SCAN response to a field in VASP, with no result: 1,878 s on 16 vCPUs (AMD EPYC).", "r²SCAN+rVV10 elastic constants in VASP, 5 runs (99 to 101 atoms): 433 to 1,294 s each on 16 vCPUs (AMD EPYC, Intel Xeon).", "HSE06 levels in VASP, 4 runs (99 to 101 atoms): 45 to 54 s each on 16 vCPUs (AMD EPYC, Intel Xeon).", "r²SCAN optical spectrum in VASP, 4 runs (99 to 101 atoms): 162 to 211 s each on 16 vCPUs (AMD EPYC, Intel Xeon).", "r²SCAN response to a field in VASP, 3 runs (99 to 101 atoms): 348 to 476 s each on 16 vCPUs (AMD EPYC, Intel Xeon).", "r²SCAN+rVV10 force constants in VASP, with no result, 2 runs: 286 to 374 s each on 16 vCPUs (AMD EPYC).", "r²SCAN+rVV10 elastic constants in VASP, with no result: 173 s on 16 vCPUs (Intel Xeon).", "r²SCAN+rVV10 force constants in VASP (99 atoms): 458 s on 16 vCPUs (AMD EPYC)."]}